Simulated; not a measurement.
{"formula": "Sr8Cr3RuO16", "space_group": "I422", "property": "magnetocrystalline anisotropy and orbital moments", "method": {"name": "r²SCAN with spin–orbit coupling, in the projected form, by second variation", "program": "dft", "known_error": "Our tests hardly cover such a crystal, and so don't give its error. r²SCAN has no unique form for spins that can tilt. On 60 random magnets with small cells, in the DFT code but with older PAW data and coarser k-meshes, the spin–orbit part in its multicollinear form, which we trust less, differed from the projected form's by a median of 21%, and had the other sign for 6. In the projected form, second variation came within 10% of self-consistent runs for 56 of the 58 of those that had both."}, "notes": ["With 4d and 5d ions we have set three insulators against measurements, whose sizes are uncertain by a factor of two or three. For SrRu₂O₆ and NaOsO₃ r²SCAN gave the measured easy axis, but a smaller size, by up to about five times, or fifteen with canting left out. For (NH₄)₂ReF₆, with rubidium standing in for its ammonium, it gave about twice the size that a powder's susceptibility suggests, and the other sign.", "The remaining notes are on the crystal's structure and ground state.", "r²SCAN+U can choose the wrong magnetic order, or give one to a crystal that really has none.", "With a U, an order of the d orbitals can distort a crystal far more than it really does."], "caution": "Some of these results are doubtful; see the notes after them.", "structure": {"cell": {"a": 5.433, "c": 25.07}, "sites": [["Sr", "4e", 0, 0, 0.1787], ["Sr", "4e", 0, 0, 0.3199], ["Sr", "8f", 0, 0.5, 0.0738], ["Cr", "2a", 0, 0, 0], ["Cr", "4d", 0, 0.5, 0.25], ["Ru", "2b", 0, 0, 0.5], ["O", "4e", 0, 0, 0.0807], ["O", "4e", 0, 0, 0.4197], ["O", "8f", 0, 0.5, 0.173], ["O", "8g", 0.2507, 0.2507, 0], ["O", "8j", 0.2444, 0.7444, 0.25]], "relaxed_in": "r²SCAN+U (U = 1 eV on Cr)", "starting_structure": "a guess, made by putting other elements into another crystal's structure, and relaxing or resizing it with learned potentials"}, "values": {"anisotropy_constant_MJ_per_m3": 0.26, "anisotropy_energy_meV_per_magnetic_atom": 0.15, "easy_axis": "c", "direction_is_clear_of_the_known_error": null, "orbital_moments_μB": {"spins along c": {"Cr1": -0.027, "Cr2": -0.036, "Ru": -0.01, "O2": 0.0, "O3": 0.003, "O4": 0.005}, "spins along [1 −1 0]": {"Cr1": -0.021, "Cr2": -0.02, "Ru": -0.009, "O2": 0.006, "O3": 0.001, "O4": 0.002}}}, "ground_state": {"method": "r²SCAN+U", "program": "dft", "energy_above_hull_meV_per_atom": 0, "magnetic_order": "ferrimagnetic", "kind_of_order_is_decided_in_this_method": false}, "notes_on_the_results": {"notes": ["In the calculated order, spins are opposed in all of the Cr1–Ru pairs at 3.84 Å and in all of the Cr2–Cr2 pairs at 3.84 Å. An element's sites are numbered as they come in the structure. The real crystal's pattern can be another.", "These values may be far off, even in sign, since it is an insulator whose Cr has 2 of one spin's d orbitals, and none of the other's, over 80% full.", "Spin–orbit coupling is added to the collinear state by second variation. In r²SCAN the spin moments within atomic spheres are Cr1 2.13, Cr2 ±1.60, Ru −1.37, O2 −0.06, O5 ±0.03, O4 −0.13 μB. This calculation leaves out the U, so its moments and gap differ from the ground state's. The magnetic atoms are taken to be those of Cr1, Cr2 and Ru. Without spin–orbit coupling, and on a rough k-mesh, the gap is about 0.4 eV.", "The easiest direction comes out as c. Spins along [1 −1 0] cost 0.151 meV per magnetic atom more, and along [110], the hardest, 0.151. The barrier between the first two is K = 0.262 MJ/m³, to within about 0.002 from the k-points and their smearing. In our tests on insulators semilocal functionals have missed by as much as this K, so which direction is easiest is in some doubt.", "In meV per magnetic atom, the energy along [1 −1 0] less that along c is made of +0.142 from spin–orbit coupling in second variation and +0.009 from the dipolar fields between the atoms (without a sample's shape). Half the change in each element's spin–orbit energy is Sr −0.007, Cr +0.079, Ru +0.051, O +0.019. That splits what two elements cause together equally between them, and would add up to the first part if second order were exact.", "Orbital moments are means over a site's atoms, projected on orthogonalised (Löwdin) atomic orbitals, in second variation, and positive where parallel to the atom's spin.", "The dipolar part is summed over the spin density of the run without spin–orbit coupling. It leaves out each atom's field on itself, taking an atom to be all the points that lie nearest to it. With touching spheres as the atoms, it would be +0.010 meV per magnetic atom, in place of +0.009.", "In its projected form, r²SCAN sees the spin density only along the direction that is being tested, so a tilt of the spins away from that direction has no exchange field.", "The finest k-mesh has 600 points, with a smearing of 0.05 eV. The directions are compared by their free energies at that smearing. The PAW data and the cutoff, of 594 eV, are the defaults of the DFT code.", "The anisotropy is for 0 K, and includes the dipolar energy. We haven't tested the orbital moments against measurements. The anisotropy belongs to the distorted crystal, and can be quite different in space group I4/mmm, with which the relaxation began.", "The remaining notes are on the crystal's structure and ground state.", "The crystal's structure is within 0.1 Å of space group I4/mmm.", "The crystal's relaxation began in space group I4/mmm with 28 atoms in the primitive cell, and didn't keep that symmetry.", "The crystal has moments on Ru, which has no U, and in our tests on such compounds the gap in r²SCAN+U was typically a third of HSE06's.", "The ground state leaves out spin–orbit coupling, which is strong on Ru, and can change or remove the moments, and with them the order and any gap."]}, "run_times": {"this_property": ["r²SCAN single point (28 atoms, 75 k-points, spin-polarised): 56 s on 8 vCPUs (Intel Xeon).", "NumPy and SciPy, dipolar sum over the spin density: 23 s on 8 vCPUs (Intel Xeon).", "r²SCAN single point with force-theorem magnetic anisotropy, continued from the converged state (28 atoms, 75 k-points, 600-point k-mesh for the non-self-consistent bands, spin-polarised): 7.8 min on 8 vCPUs (Intel Xeon).", "Together these used 73 vCPU-minutes."]}}